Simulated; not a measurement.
{"formula": "Fe3InSn2", "space_group": "P6/mmm", "property": "magnetic ground state among collinear orders", "method": {"name": "r²SCAN", "program": "dft", "known_error": "On metals of V to Ni other than oxides and halides in our tests, it told rightly whether a magnet has a net moment or is an antiferromagnet in 82 of 96, made strong magnets' net moments 14% too large on average, and gave moments to 13 of 22 that have no magnetic order. Its competing phases and elements may have used any of our builds. Put on one zero, their energies agreed within 0.13 meV per atom in nine of ten, but about one magnetic run in fifty ended in another state."}, "notes": ["The moments are spins alone, and a site's is that within a sphere whose radius is about 0.4 of its atom's shortest bond.", "The values with spin–orbit coupling rest on a further run, with no atom moved and the spins started along c. All the others leave it out.", "r²SCAN puts the magnetic metals Cr, Fe and Co too low in energy beside many of their compounds, so one that has been made can seem unstable, most of all where that element is among its competing phases. r²SCAN puts grey tin, the reference for Sn, about 0.1 eV per atom too far below white tin, the metal (against the real difference in Mehl et al., arXiv:2010.07168). So a metal's formation energy can be about 0.1 eV too high for each Sn atom, as our fit to measured intermetallics also finds, with a wide scatter. That changes its energy above the hull only where elemental Sn is a competing phase.", "Plain r²SCAN's moments in the antiferromagnetic metals that we tested were about right where the measured ones are large, but 1 to 2 μB too high where those are about 2 μB or less. Plain r²SCAN also gives moments, small or large, to many metals that have no magnetic order."], "caution": "Some of these results are doubtful; see the notes after them.", "structure": {"cell": {"a": 5.314, "c": 4.447}, "sites": [["Fe", "3f", 0.5, 0, 0], ["In", "1a", 0, 0, 0], ["Sn", "2d", "1/3", "2/3", 0.5]], "relaxed_in": "r²SCAN", "starting_structure": "a calculated one, made by putting other elements into a structure from the Materials Project or the Crystallography Open Database and relaxing it with the learned potential PET-OMat"}, "values": {"magnetic_order": "antiferromagnetic", "kind_of_order_is_decided_in_this_method": true, "net_moment_μB_per_formula_unit": 0.0, "site_moments_μB": {"Fe": [2.53, -2.53], "In": [0.1, -0.1]}, "with_spin_orbit": {"sizes_of_spin_moments_μB": {"Fe": 2.53}}, "without_it_on_the_same_k_points": {"sizes_of_spin_moments_μB": {"Fe": 2.53}}, "list_of_orders": [{"order": "the ground state's order (spins opposed in none of the Fe–Fe pairs at 2.66 Å, all at 4.45 Å and none at 4.60 Å)", "energy_meV_per_magnetic_atom": -22}, {"order": "parallel spins", "energy_meV_per_magnetic_atom": 0}, {"order": "spins opposed in 1/3 of the Fe–Fe pairs at 2.66 Å, all at 4.45 Å and 2/3 at 4.60 Å", "energy_meV_per_magnetic_atom": 82}, {"order": "spins opposed in 1/3 of the Fe–Fe pairs at 2.66 Å, none at 4.45 Å and 2/3 at 4.60 Å", "energy_meV_per_magnetic_atom": 134}]}, "ground_state": {"method": "r²SCAN", "program": "dft", "energy_above_hull_meV_per_atom": 50}, "notes_on_the_results": {"notes": ["By their coarse meshes of k-points, the list's energies can be several meV off.", "Spins are parallel out to 2.66 Å, and opposed in all of the Fe–Fe pairs at 4.45 Å and in none at 4.60 Å. The spins form alternating (001) layers, 4.4 Å apart.", "This is the lowest state found from nine collinear starts. The list's distances and energies, per Fe, are from rougher runs with fewer k-points, on the structure relaxed from parallel spins. With the full k-points, and relaxed only where that promised a gain, this state lies 18.1 meV per Fe below parallel spins. Relaxing this order promised next to no gain, so its structure is the one to which the parallel start relaxed. The list leaves out further states, from +209 up."]}}